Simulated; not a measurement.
{"formula": "YV6Sn4Ge2", "space_group": "P6/mmm", "property": "relaxed structure and formation energy", "method": {"name": "r²SCAN", "program": "dft", "known_error": "On magnetic metals in our tests, it missed measured formation enthalpies by 0.08 eV per atom and volumes by 2% on average. Its competing phases and elements may have used any of our builds. Put on one zero, their energies agreed within 0.13 meV per atom in nine of ten, but about one magnetic run in fifty ended in another state."}, "notes": ["A learned potential took the relaxation's first steps, and DFT finished it. No distortion of lower symmetry was looked for, except any that an order of spins or orbitals brings, so the crystal may be unstable against one.", "The values with spin–orbit coupling rest on a further run, with no atom moved and the spins started along c. All the others leave it out.", "The hull is built from a list of measured and predicted phases of these elements, in the same method. Most of those were relaxed by a learned potential and then loosely by DFT, which in a few left the potential's cell as it was.", "In our tests the cohesive energies of 22 transition metals missed by 0.4 eV per atom on average, and a compound carries its elements' errors in proportion.", "The states at the Fermi level are averaged over about 0.1 eV.", "A label such as Sn1 counts that element's sites, in the structure's order.", "Our list of phases has no other structure of this formula, so none was compared.", "r²SCAN puts grey tin, the reference for Sn, about 0.1 eV per atom too far below white tin, the metal (against the real difference in Mehl et al., arXiv:2010.07168). So a metal's formation energy can be about 0.1 eV too high for each Sn atom, as our fit to measured intermetallics also finds, with a wide scatter. That changes its energy above the hull only where elemental Sn is a competing phase."], "caution": "Some of these results are doubtful; see the notes after them.", "values": {"formation_energy_eV_per_atom": -0.371, "energy_above_hull_meV_per_atom": 14, "cohesive_energy_eV_per_atom": 4.44, "band_gap_eV": 0.0, "states_at_fermi_level_per_eV_per_atom": 0.46, "unenhanced_sommerfeld_coefficient_mJ_per_K2_per_mol_of_atoms": 1.08, "density_g_per_cm3": 7.36, "volume_Å3_per_atom": 17.62, "magnetic_order": "ferrimagnetic", "kind_of_order_is_decided_in_this_method": false, "net_moment_μB_per_formula_unit": 1.08, "formation_energy_with_spin_orbit_eV_per_atom": -0.37, "band_gap_with_spin_orbit_eV": 0.0, "states_at_fermi_level_with_spin_orbit_per_eV_per_atom": 0.46, "dimensions_of_bonding": 3, "is_polar": false, "nearest_neighbours_Å": {"V–Ge": 2.62, "V–Sn": 2.84, "Y–Sn": 3.0}, "neighbours": {"Y": "2 Sn at 3.00 Å, 6 Ge at 3.14 Å and 12 V at 3.43 Å", "V": "2 Ge at 2.62 Å, 4 V at 2.72 Å, 4 Sn (2 at 2.84 and 2 at 2.87 Å) and 2 Y at 3.43 Å", "Sn1": "6 V at 2.84 Å and 9 Sn (3 at 3.14 and 6 at 3.47 Å)", "Sn2": "6 V at 2.87 Å, 7 Sn (1 at 2.93 and 6 at 3.47 Å) and 1 Y at 3.00 Å", "Ge": "6 V at 2.62 Å, 3 Y at 3.14 Å and 3 Ge at 3.14 Å"}, "lowest_mixture_of_other_formulas": [{"formula": "V3Ge", "space_group": "Pm-3n", "share_of_atoms": 0.615, "formation_energy_eV_per_atom": -0.384, "structure_is_from": "the Materials Project"}, {"formula": "Y2Sn5", "space_group": "Pmmn", "share_of_atoms": 0.269, "formation_energy_eV_per_atom": -0.549, "structure_is_by_analogy": true}, {"formula": "Sn", "share_of_atoms": 0.115}], "energy_above_that_mixture_meV_per_atom": 14}, "structure": {"cell": {"a": 5.442, "c": 8.932}, "sites": [["Y", "1a", 0, 0, 0], ["V", "6i", 0.5, 0, 0.2346], ["Sn", "2d", "1/3", "2/3", 0.5], ["Sn", "2e", 0, 0, 0.3359], ["Ge", "2c", "1/3", "2/3", 0]], "relaxed_in": "r²SCAN", "before_relaxation": {"source": "a calculated one from the Open Quantum Materials Database", "space_group": "P6/mmm", "cell": {"a": 5.405, "c": 8.953}, "sites": [["Y", "1a", 0, 0, 0], ["V", "6i", 0.5, 0, 0.2352], ["Sn", "2d", "1/3", "2/3", 0.5], ["Sn", "2e", 0, 0, 0.3338], ["Ge", "2c", "1/3", "2/3", 0]]}}, "notes_on_the_results": {"notes": ["The formation energy is relative to hcp Y (ferromagnetic in r²SCAN, unlike the real metal; the moments lower that metal by about 40 meV per Y atom), bcc V, grey Sn and diamond Ge.", "The magnetic order is undecided, since the lowest states are too close to rank with confidence. Only some starts reach its moments, and DFT often gives such a metal moments that the real one lacks, so this one's may not be real."]}, "run_times": {"relaxation_and_ground_state": ["The learned potential PET-OMat, first guess at the structure, which DFT may not use (13 atoms): 9 s on 4 vCPUs (AMD EPYC).", "r²SCAN single point, 9 runs (13 atoms): from 9 s (192 k-points, light settings) to 26 s (196 k-points, spin-polarised, light settings) on 4 vCPUs (AMD EPYC), summing to 2.5 min.", "r²SCAN single point, 12 runs (spin-polarised): from 13 s (13 atoms, 196 k-points, light settings) to 1.7 min (26 atoms, 300 k-points) on 16 vCPUs, summing to 7.3 min.", "r²SCAN relaxation, 5 runs: from 11 s (13 atoms, 245 k-points, 5 steps) to 96 s (26 atoms, 90 k-points, spin-polarised, 8 steps) on 16 vCPUs (AMD EPYC), summing to 3.8 min.", "r²SCAN single point (13 atoms, 75 k-points, spin-polarised): 58 s on 4 vCPUs (AMD EPYC).", "r²SCAN single point with band energies (13 atoms, 600 k-points, bands at 188 k-points, spin-polarised): 52 s on 16 vCPUs (AMD EPYC).", "r²SCAN single point with density of states (13 atoms, 108 k-points, 864-point k-mesh for the density of states, spin-polarised): 28 s on 16 vCPUs (AMD EPYC).", "r²SCAN+SOC single point with density of states (13 atoms, 108 k-points, 864-point k-mesh for the density of states): 78 s on 16 vCPUs (AMD EPYC).", "Together these used 3.9 vCPU-hours."]}}